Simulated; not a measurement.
{"formula": "W2Co21B6", "space_group": "Fm-3m", "property": "phonon-limited electrical resistivity", "method": {"name": "Harmonic phonons and their coupling to each spin's electrons by linear response in PBEsol, without spin–orbit coupling, and then the Boltzmann equation with the spins held in the ground state's order, whose result our own script scales to the converged plasma energies", "program": "dft", "known_error": "It leaves out magnons and disorder of the spins, and in our tests it gave 0.24 to 0.79 times the measured resistivities of seven magnets that are ordered at 300 K, and Fe's current a polarisation of 21%, against 77% measured in a film (arXiv:2412.20531)."}, "notes": ["The mesh of phonons stands for a supercell 15 Å wide.", "The current is shared between the spins by Ziman's formula, as if only phonons scattered, and no collision flipped a spin.", "Magnons and disorder of the spins are left out. They add to the resistivity and mix the two spins' currents, the more so the nearer the ordering temperature is, which isn't calculated here. Spin–orbit coupling, which mixes the spins, is left out too, and may matter with W.", "A magnet's phonons are interpolated plainly, with no correction from the mesh for the Fermi surface, which can put λ a fifth or more off.", "These numbers are for spins that are held in order, which can itself make directions differ. If the real crystal orders only below 300 K, or not at all, then at 300 K its current isn't polarised, and any disordered moments may scatter more than the phonons do.", "It's in PBEsol since we don't run r²SCAN's linear response on magnets.", "The remaining notes are on the crystal's structure and ground state.", "r²SCAN puts the magnetic metals Cr, Fe and Co too low in energy beside many of their compounds, so one that has been made can seem unstable, most of all where that element is among its competing phases.", "r²SCAN can give a metal moments that are too large, or that the real one lacks, and can choose the wrong order."], "caution": "Some of these results are doubtful; see the notes after them.", "values": {"resistivity_300K_microohm_cm": 40, "current_weighted_mean_free_path_300K_nm": 5.4, "currents_spin_polarisation_towards_the_majority_percent": 76, "carriers_by_spin": {"majority": {"plasma_energy_eV": 2.2, "states_at_fermi_level_per_eV_per_atom": 0.34, "electron_phonon_coupling_lambda": 0.27, "transport_electron_phonon_coupling": 0.26}, "minority": {"plasma_energy_eV": 1.1, "states_at_fermi_level_per_eV_per_atom": 0.63, "electron_phonon_coupling_lambda": 0.45, "transport_electron_phonon_coupling": 0.45}}}, "structure": {"cell": {"a": 10.405}, "sites": [["W", "8c", 0.25, 0.25, 0.25], ["Co", "4a", 0, 0, 0], ["Co", "32f", 0.3822, 0.3822, 0.3822], ["Co", "48h", 0, 0.1713, 0.1713], ["B", "24e", 0.275, 0, 0]], "relaxed_in": "r²SCAN", "starting_structure": "a measured one from the Crystallography Open Database"}, "ground_state": {"method": "r²SCAN", "program": "dft", "energy_above_hull_meV_per_atom": 23, "magnetic_order": "ferromagnetic"}, "notes_on_the_results": {"notes": ["The values aren't for the structure given, but for the one to which it relaxes again in PBEsol, where its volume is 2.4% smaller. The moments within its atoms' spheres are 35% below the ground state's, and its net moment is 16.34 μB per formula unit, against the ground state's 24.61.", "Any mean free path isn't scaled to the converged plasma energies, and its convergence wasn't checked. With an eighth of the points on the mesh for the Fermi surface, the resistivity differs by 4%. For any spin that carries much of the current, the full mesh's density of states is within 3% of the converged one. The phonons' own mesh wasn't refined."]}, "run_times": {"this_property": ["PBEsol single point (29 atoms, 3×3×3 k-mesh, spin-polarised): 21 s on 4 vCPUs (Intel Xeon).", "PBEsol single point (29 atoms, 7×7×7 k-mesh, spin-polarised): 14 s on 16 vCPUs (Intel Xeon).", "PBEsol relaxation (29 atoms, 5×5×5 k-mesh, spin-polarised, 6 steps): 29 s on 16 vCPUs (Intel Xeon).", "PBEsol DFPT electron–phonon coupling with its ground state and Boltzmann resistivity (29 atoms, 4×4×4 k-mesh, 2×2×2 q-mesh, 12×12×12 fine k- and q-mesh, spin-polarised): 10 h on 60 vCPUs (Intel Xeon).", "Together these used 622 vCPU-hours."]}}